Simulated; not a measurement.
{"formula": "ZnS", "space_group": "P6_3mc", "property": "point defect", "of": {"defect": "O on S's site", "site": ["S", "2b", "1/3", "2/3", 0.8438]}, "method": {"name": "HSE06 supercell at one k-point, with the atoms held where r²SCAN left them after a search in PBEsol, and corrected for its size", "program": "VASP 6.6.1, with our DFT code for the band gap and the permittivities, and pydefect 0.10.1 for the correction", "known_error": "This sort of defect wasn't checked systematically, but donors' levels deeper than 0.1 eV were 0.3 eV from measured ones on average, and anion vacancies' 0.5 eV."}, "notes": ["An electron that might trap itself beside it wasn't sought. Only the nearest neighbours are listed, so longer bonds may be left out.", "The remaining notes are on the crystal's structure and ground state.", "The gap in r²SCAN is typically 20 to 30% too narrow, by our tests."], "caution": "Some of these results are doubtful; see the notes after them.", "values": {"host_band_gap_eV": 3.39, "stable_charges": [0], "transition_levels": []}, "structure": {"cell": {"a": 3.81, "c": 24.913}, "sites": [["Zn", "2a", 0, 0, 0], ["Zn", "2b", "1/3", "2/3", 0.1249], ["Zn", "2b", "1/3", "2/3", 0.3751], ["Zn", "2b", "1/3", "2/3", 0.75], ["S", "2a", 0, 0, 0.0937], ["S", "2b", "1/3", "2/3", 0.2186], ["S", "2b", "1/3", "2/3", 0.4688], ["S", "2b", "1/3", "2/3", 0.8438]], "relaxed_in": "r²SCAN", "starting_structure": "a measured one from the Crystallography Open Database"}, "ground_state": {"method": "r²SCAN", "program": "our DFT code", "energy_above_hull_meV_per_atom": 0, "magnetic_order": "none"}, "notes_on_the_results": {"notes": ["Charges from +2 to −2 were calculated, in a supercell of 112 atoms whose images lie 10.1 Å apart. There, at one mean-value k-point, away from Γ, VASP relaxed 17 defect structures with PBEsol, and then, with r²SCAN, the best at each charge that the defect held. A relaxation stops, often at its first step in the second functional, once it is predicted to gain under 4 meV more in the first or 8 meV in the second, and that gain is counted. One that runs out of steps may have up to 50 meV left. The size correction (after Kumagai and Oba) uses a static permittivity of 8.5 to 8.6 by axis. Of three sites it is on the one that is lowest at a charge of 0, by 0.01 and 0.02 eV in PBEsol. Its other charges were started only there, and on another site its levels may differ. Of the four sites that S has, only three were calculated.", "VASP then ran HSE06 on two of the defect's structures and on the perfect cell, with the atoms held. Those are the states that were stable in r²SCAN or might become so, and the hybrid hasn't tested any other charge. The valence-band top is the perfect cell's highest level, moved by r²SCAN's step from its k-point to the true top, and the gap of 3.4 eV is HSE06's by our DFT code.", "The defect is neutral at every Fermi level, with no level found in the gap. No positive state was found to be stable in the gap. No negative state was found to be stable in the gap (though the crossing (0/−1) lies only 0.32 eV inside the conduction band).", "Counting from the valence-band top, the study from r²SCAN's energies, in the same gap, has no level in the gap.", "At a charge of 0, it has 4 Zn at 2.06 Å, where S had 4 Zn at 2.33 Å.", "HSE06 often makes so wide a gap too narrow, by a few tenths of an eV or, in the widest, by over 2 eV, so levels may lie further from one edge or both than is given, and one just inside the true gap may be missed.", "Another form of this crystal is 1 meV per atom lower, so this one may be unstable to a distortion that this supercell can't hold."]}, "run_times": {"this_property": ["Our DFT code, r²SCAN single point (16 atoms, 36 k-points): 8 s on 4 vCPUs (Intel Xeon 6975P-C).", "Our DFT code, HSE06 single point (16 atoms, 36 k-points): 28 s on 16 vCPUs (AMD EPYC).", "Our DFT code, r²SCAN single point with band energies (16 atoms, 128 k-points, bands at 4 k-points): 19 s on 4 vCPUs (Intel Xeon 6975P-C).", "Our DFT code, r²SCAN DFPT Γ-point phonons, permittivity and Born charges with their ground state (16 atoms, 98 k-points, further k-points of its own for the field's response): 97 s on 16 vCPUs (AMD EPYC).", "pydefect, finite-size charge corrections, 17 runs: 2 to 3 s each on 4 vCPUs, summing to 46 s.", "Its runs, timed or not, include those on the perfect crystal, and the semilocal search for the defect's structures."]}}